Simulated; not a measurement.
{"reaction": "BiH2I → BiH2 + I", "what": "Loss of I from dihydridoiodobismuth as a radical, in the gas", "about": "Each species is calculated as one uncharged molecule in vacuum, in its lowest form found, whatever its form in a real solid, liquid or vapour. Molecules are chosen to fill series, and some have never been made.", "series": ["Loss of I from MH2I as a radical, in the gas", "Loss of X from BiH2X as a radical, in the gas", "Loss of I from BiIZ2 as a radical, in the gas"], "method": {"program": "The DFT code, in Gaussian basis sets, with all electrons and scalar relativity (X2C).", "structures": "Shapes, conformers and spins were searched with the learned potential OrbMol-v2. The lowest few of each spin were then relaxed in PBE0-D3(BJ), which also gave the harmonic vibrations. That used x2c-TZVPPall on C and H, and the energies' basis on other atoms.", "energies": "Single points on those structures, each with a search for lower electronic states, in x2c-TZVPPall (quadruple zeta from K on) with added diffuse functions, and with no counterpoise correction. Open shells are unrestricted, and so is a singlet where that lowers it. Each species has the spin that is lowest in ωB97M-V, which is the main method. ωB97M(2) is a double hybrid.", "CCSD(T)": "On restricted Hartree–Fock orbitals, in x2c-TZVPPall, plus MP2's change on going to x2c-QZVPPall with added diffuse functions. Hf to Hg instead have cc-pwCVTZ-PP and cc-pwCVQZ-PP, with core potentials. The valence is correlated, with any shells just under it, and the rest is frozen. It isn't extrapolated to a complete basis.", "thermal_terms": "An ideal gas at 1 bar, of rigid rotors with PBE0-D3(BJ)'s unscaled harmonic vibrations. The entropy of modes under about 100 cm⁻¹ is damped by Grimme's formula. Only one conformer counts, so entropies and free energies of floppy molecules are rough. All the methods share these terms, and the spin–orbit shift.", "charges_and_bond_orders": "Intrinsic charges and spin populations come from the DFT code's own form of intrinsic atomic orbitals, and bond orders are Wiberg–Mayer indices in similar orbitals.", "spin_orbit_coupling": "Its shift is that of self-consistent two-component PBE0, in a triple-zeta basis with spin–orbit core potentials on heavy atoms. A light degenerate radical has its first-order lowering instead, and a free F, Cl or Br atom has its hydride's shift plus that lowering (an atom's from the DFT code's built-in PBE atom)."}, "check_against_measurements": "This reaction counts as unchecked, as the check had too few cases like it. On 36 measured main-group bond enthalpies (nearly all to H, halogens or alkyls, and none of them to Ga or In), ωB97M-V is off by a mean of 10 kJ/mol (3.1%), and passes the marks that were set beforehand.", "check_of_the_search": "Of 139 random reactions that were searched again, with 2.5 times the effort and other random starts, 0 of 263 species and 2 of 32 saddles came out over 4 kJ/mol lower. The largest fall in a barrier was 41 kJ/mol (13%). The reaction enthalpies moved by a mean of 0.1 kJ/mol (0.04%). That leaves out 1 whose repeat hadn't ended.", "products_less_reactants": {"enthalpy_at_298_K_kJ_per_mol": {"ωB97M-V": 182.0, "PBE0-D3(BJ)": 199.8, "r²SCAN-D4": 193.9, "ωB97M(2)": 195.1, "CCSD(T)": 191.3}, "agreement": "The 5 values agree on its sign. They span 18 kJ/mol, or 10% of ωB97M-V's.", "its_parts_kJ_per_mol": {"ωB97M-V electronic energy": 223.6, "spin–orbit shift": -37.9, "PBE0-D3(BJ) zero-point energy": -7.3, "heating to 298 K": 3.5}, "PBE0-D3(BJ)_entropy_at_298_K_J_per_mol_K": 116, "ωB97M-V_Gibbs_energy_at_1_bar_kJ_per_mol": {"298 K": 147, "500 K": 124, "700 K": 100}, "D3(BJ)_dispersion's_part_of_PBE0's_value_kJ_per_mol": 6.0}, "the_broken_bond_in_PBE0-D3(BJ)": {"ligand": "I", "distances_Å": {"Bi–I": 2.806}, "bond_order": 0.95, "relaxed_force_constant_N_per_m": 139, "ligand's_intrinsic_charge_e": -0.26, "ligand's_Bader_charge_e": -0.38, "electronic_energy_to_part_the_unrelaxed_fragments_kJ_per_mol": 241, "their_relaxation_afterwards_kJ_per_mol": {"the rest": 0, "the ligand": 0}}, "ceilings_on_the_rate": {"method": "A rough ceiling, as no path was searched: the equilibrium constant, times the rate at which the two products would rejoin if every collision of hard spheres 5 Å across did so, and at most kT/h. A barrier to rejoining, a change of spin or the need to line up makes the real rate lower, perhaps by powers of ten. It's the forward rate alone, in the high-pressure limit, so a small molecule at a reactor's pressure can be far slower, and a surface far faster. The rates aren't checked against measurements, and an error of 10 kJ/mol changes one 8-fold at 300 °C. The methods share their entropies, whose error can be tenfold too, and isn't in the spread.", "200 °C": {"log10_of_the_rate_per_s": {"ωB97M-V": -4.4, "PBE0-D3(BJ)": -6.4, "r²SCAN-D4": -5.7, "ωB97M(2)": -5.8, "CCSD(T)": -5.4}, "spread_across_methods_in_powers_of_ten": 2.0, "in_ωB97M-V": {"set_by": "the products' parting", "ΔH_kJ_per_mol": 182, "log10_of_the_prefactor_of_exp(−ΔH/RT)_per_s": 15.7}}, "300 °C": {"log10_of_the_rate_per_s": {"ωB97M-V": -0.9, "PBE0-D3(BJ)": -2.5, "r²SCAN-D4": -2.0, "ωB97M(2)": -2.1, "CCSD(T)": -1.8}, "spread_across_methods_in_powers_of_ten": 1.6, "in_ωB97M-V": {"set_by": "the products' parting", "ΔH_kJ_per_mol": 182, "log10_of_the_prefactor_of_exp(−ΔH/RT)_per_s": 15.7}}, "400 °C": {"log10_of_the_rate_per_s": {"ωB97M-V": 1.5, "PBE0-D3(BJ)": 0.1, "r²SCAN-D4": 0.6, "ωB97M(2)": 0.5, "CCSD(T)": 0.8}, "spread_across_methods_in_powers_of_ten": 1.4, "in_ωB97M-V": {"set_by": "the products' parting", "ΔH_kJ_per_mol": 182, "log10_of_the_prefactor_of_exp(−ΔH/RT)_per_s": 15.6}}}, "species": [{"species": "BiH2I", "name": "dihydridoiodobismuth", "formula": "H2BiI", "spin": "singlet", "starts_relaxed": {"by the learned potential": 16, "by DFT, until clearly higher": 3}, "in_PBE0-D3(BJ)": {"bonds_to_the_centre": [{"ligand": "H", "count": 2, "distances_Å": {"Bi–H": 1.789}, "bond_order": 0.97, "relaxed_force_constant_N_per_m": 196, "ligand's_intrinsic_charge_e": -0.09}, {"ligand": "I", "count": 1, "distances_Å": {"Bi–I": 2.806}, "bond_order": 0.95, "relaxed_force_constant_N_per_m": 139, "ligand's_intrinsic_charge_e": -0.26}], "angles_degrees": {"H–Bi–H": [90], "H–Bi–I": [94]}, "centre's_charge_e": {"intrinsic": 0.45, "Bader": 0.93}, "dipole_moment_D": 2.82, "highest_filled_level_eV": -7.18, "orbital_gap_eV": 4.98, "zero_point_energy_kJ_per_mol": 33.8, "entropy_at_298_K_J_per_mol_K": 307, "strongest_harmonic_infrared_bands_[cm⁻¹,km/mol]": [[173, 9], [522, 1], [531, 39], [769, 18], [1826, 368]], "atoms_Å": "Bi 0.000 0.000 0.000; H 1.553 -0.831 -0.313; H 0.897 1.482 0.447; I -0.165 -0.917 2.647"}}, {"species": "BiH2", "name": "bismuth dihydride", "formula": "H2Bi", "spin": "doublet", "⟨S²⟩_in_ωB97M-V": 0.753, "starts_relaxed": {"by the learned potential": 8, "by DFT, until clearly higher": 3}, "in_PBE0-D3(BJ)": {"bonds_to_the_centre": [{"ligand": "H", "count": 2, "distances_Å": {"Bi–H": 1.788}, "bond_order": 0.99, "relaxed_force_constant_N_per_m": 197, "ligand's_intrinsic_charge_e": -0.09}], "angles_degrees": {"H–Bi–H": [90]}, "centre's_charge_e": {"intrinsic": 0.19, "Bader": 0.57}, "centre's_intrinsic_spin_population": 1.06, "dipole_moment_D": 0.89, "highest_filled_level_eV": -6.08, "orbital_gap_eV": 3.09, "zero_point_energy_kJ_per_mol": 26.5, "entropy_at_298_K_J_per_mol_K": 243, "strongest_harmonic_infrared_bands_[cm⁻¹,km/mol]": [[773, 23], [1827, 461]], "atoms_Å": "Bi 0.000 0.000 0.000; H -1.733 -0.134 -0.418; H 0.311 -1.560 -0.816"}}, {"species": "I", "name": "iodine atom", "formula": "I", "smiles": "[I]", "spin": "doublet", "⟨S²⟩_in_ωB97M-V": 0.753}], "run_times": ["search over shapes, conformers and spins, with the learned potential OrbMol-v2, 2 runs (3 to 4 atoms): 12 to 24 s each on 4 vCPUs (AMD EPYC).", "PBE0-D3(BJ) relaxations and vibrations, in the DFT code, 3 runs (1 to 4 atoms): 6 to 294 s each on 4 vCPUs (AMD EPYC).", "single points in four functionals, with PBE0's charges and bond orders, in the DFT code, 3 runs (1 to 4 atoms): 7 to 67 s each on 4 vCPUs (AMD EPYC).", "PBE0 single points without and with spin–orbit coupling, in the DFT code, 3 runs (1 to 4 atoms): 4 to 6 s each on 4 vCPUs (AMD EPYC).", "CCSD(T) in a triple-zeta basis, and MP2 in a quadruple-zeta one, in the DFT code (4 atoms): 18 s on 8 vCPUs (AMD EPYC).", "CCSD(T) in a triple-zeta basis, and MP2 in a quadruple-zeta one, in the DFT code, 2 runs (1 to 3 atoms): 5 to 8 s each on 4 vCPUs (AMD EPYC).", "PBE0-D3(BJ) single points of the two unrelaxed fragments, in the DFT code (3 atoms): 7 s on 4 vCPUs (AMD EPYC)."]}